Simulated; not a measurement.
{"formula": "Ca4Sb2O", "space_group": "I4/mmm", "property": "band gap under pressure", "method": {"name": "r²SCAN+rVV10, from cells of slightly less and more volume with the shape and atoms relaxed, at 0 K", "program": "dft", "known_error": "In our tests of r²SCAN on nine mostly stiff crystals without moments, the gap's dE/d ln V was on average 1.0 eV from the measured one and its dE/dP 7 meV per GPa, though a soft crystal's error per GPa can be many times that."}, "notes": ["The slopes leave out spin–orbit coupling, which can change them.", "The remaining notes are on the crystal's structure and ground state.", "The gap in r²SCAN+rVV10 is typically 20 to 30% too narrow, by our tests.", "With spin–orbit coupling a gap in r²SCAN+rVV10 is usually too narrow, so it needn't be nearer the real one than the gap without."], "structure": {"cell": {"a": 4.667, "c": 16.214}, "sites": [["Ca", "4c", 0, 0.5, 0], ["Ca", "4e", 0, 0, 0.1651], ["Sb", "4e", 0, 0, 0.3607], ["O", "2a", 0, 0, 0]], "relaxed_in": "r²SCAN+rVV10", "starting_structure": "a calculated one from the Open Quantum Materials Database"}, "values": {"gap_slope_with_pressure_meV_per_GPa": -33.1, "gap_slope_with_log_volume_eV": 1.83, "least_direct_gap_slope_with_log_volume_eV": 1.4, "hydrostatic_bulk_modulus_GPa": 55.3}, "ground_state": {"method": "r²SCAN+rVV10", "program": "dft", "energy_above_hull_meV_per_atom": 0, "band_gap_eV": 1.23, "band_gap_with_spin_orbit_eV": 1.05, "magnetic_order": "none"}, "notes_on_the_results": {"notes": ["With 2% less and more volume (steps of 0.02 in ln V), and the shape and atoms relaxed, the pressure changes by +1.15 and −1.06 GPa, which is a bulk modulus of 55.3 GPa. Each 1% of volume changes a by 0.31% and c by 0.37%.", "The r²SCAN+rVV10 gap changes by −37 meV when squeezed and by +36 meV when stretched, so dE/d ln V is 1.83 eV and dE/dP is −33.1 meV per GPa.", "The least direct gap changes by −29 meV when squeezed and by +27 meV when stretched, so its dE/d ln V is 1.40 eV and its dE/dP is −25.3 meV per GPa.", "The remaining notes are on the crystal's structure and ground state.", "The crystal's relaxation began in space group I4mm with 7 atoms in the primitive cell, and ended within 0.03 Å of the higher symmetry of space group I4/mmm."]}, "run_times": {"this_property": ["r²SCAN+rVV10 relaxation in a fixed cell, 5 runs (7 atoms, 243 k-points): from 3 s (1 step) to 8 s (3 steps) on 16 vCPUs (AMD EPYC), summing to 28 s.", "r²SCAN+rVV10 single point with band energies, 3 runs (7 atoms, 75 k-points, bands at 31 k-points): 7 to 15 s each on 4 vCPUs, summing to 29 s.", "Together these used 9.4 vCPU-minutes."]}}